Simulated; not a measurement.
{"formula": "Li2Ni2PdO6", "space_group": "C2/m", "property": "effective masses", "method": {"name": "r²SCAN+U without spin–orbit coupling or phonons, as the bare bands' conductivity masses, averaged over each edge's carriers at 300 K", "program": "The DFT code and BoltzTraP2 26.3.1"}, "notes": ["A carrier's mass is the harmonic mean over directions.", "The distance to the next band is the least at one k-point, among the states within 0.1 eV of the edge.", "The moments are held in their order, which a real crystal may have lost at 300 K. Another order, even of nearly the same energy, can halve or double a heavy mass.", "These masses can depend strongly on the U, and with the same U two codes differed by a quarter in one of our tests. Real carriers in such a crystal may hop as small polarons, which are left out.", "The remaining notes are on the crystal's structure and ground state.", "In our tests on oxides, the gap in r²SCAN with a U missed measured ones by 0.5 eV on average, and was about as often too wide as too narrow.", "r²SCAN+U can choose the wrong magnetic order, or give one to a crystal that really has none."], "caution": "Some of these results are doubtful; see the notes after them.", "structure": {"cell": {"a": 5.171, "b": 8.571, "c": 5.127, "beta": 110.41}, "sites": [["Li", "4g", 0, 0.1809, 0], ["Ni", "4h", 0, 0.3364, 0.5], ["Pd", "2c", 0, 0, 0.5], ["O", "4i", 0.2645, 0, 0.2946], ["O", "8j", 0.2179, 0.1783, 0.7212]], "relaxed_in": "r²SCAN+U (U = 2.4 eV on Ni)", "starting_structure": "a calculated one from the Alexandria database"}, "values": {"electron_mass_mₑ": 2.0, "electron_masses_by_direction_mₑ": {"along [101]": 1.2, "along b": 1.7, "at 2° from [10−1]": 11}, "electron_density_of_states_mass_mₑ": 3.6, "effective_density_of_conduction_states_at_300_K_per_cm3": 1.7e+20, "distance_to_the_next_conduction_band_of_its_spin_eV": 0.35, "hole_mass_mₑ": 3.6, "hole_masses_by_direction_mₑ": {"along b": 2.9, "at 15° from [10−1]": 3.1, "at 15° from [101]": 5.9}, "hole_density_of_states_mass_mₑ": 6.5, "effective_density_of_valence_states_at_300_K_per_cm3": 4.2e+20, "distance_to_the_next_valence_band_of_its_spin_eV": 0.19}, "ground_state": {"method": "r²SCAN+U", "program": "dft", "energy_above_hull_meV_per_atom": 39, "magnetic_order": "antiferromagnetic"}, "notes_on_the_results": {"notes": ["The gap of these bands, 0.69 eV, is well under HSE06's, 2.25, but HSE06 can overstate the gaps of such compounds, so either may be the nearer.", "The magnetic cell is twice as large as the crystal's primitive cell. That folds the bands, so the next band can be the same one, brought from another wavevector."], "on_the_method": {"known_error": "We have no test on magnets or on bands as narrow as its holes', whose masses depend strongly on the functional and the U, and whose real carriers often hop as small polarons."}}, "run_times": {"this_property": ["r²SCAN+U single point with band energies, 6 runs (22 atoms, 180 k-points, spin-polarised): from 10 s (bands at 1 k-point) to 82 s (bands at 279 k-points) on 16 vCPUs, summing to 3.4 min.", "BoltzTraP2, band interpolation and Boltzmann transport (22 atoms, 8 bands, 467 irreducible k-points): 8 s on 4 vCPUs (Intel Xeon).", "Together these used 55 vCPU-minutes."]}}